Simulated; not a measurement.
{"formula": "Pb2MgWO6", "space_group": "Fm-3m", "property": "spin–orbit splittings at the band edges", "method": {"name": "r²SCAN with spin–orbit coupling", "program": "dft", "known_error": "In our tests on 11 semiconductors with no atom heavier than tellurium, r²SCAN's split-off energies were typically 5% under the measured ones (in Carrier and Wei, arXiv:cond-mat/0403409), while its gaps are usually too narrow, and its spin splittings have had only one test against measurement (Sakano et al., arXiv:1205.3005)."}, "notes": ["The bands, and so the gap, were made self-consistent with spin–orbit coupling, with no atom moved.", "The crystal has an inversion, which with time reversal keeps every level twofold, so no band's spins are split.", "The remaining notes are on the crystal's structure and ground state.", "A real form can lie above another if it is made at high pressure or temperature. DFT can also misrank two forms, as r²SCAN puts rutile above anatase, and hcp Co above bcc.", "The gap in r²SCAN is typically 20 to 30% too narrow, by our tests."], "structure": {"cell": {"a": 7.971}, "sites": [["Pb", "8c", 0.25, 0.25, 0.25], ["Mg", "4a", 0, 0, 0], ["W", "4b", 0.5, 0.5, 0.5], ["O", "24e", 0.2591, 0, 0]], "relaxed_in": "r²SCAN", "starting_structure": "a calculated one from the Materials Project"}, "values": {"r²SCAN_gap_without_the_coupling_eV": 2.81, "r²SCAN_gap_with_the_coupling_eV": 2.72, "valence_top_at": "X", "conduction_bottom_at": "Γ", "valence_spin_splitting_meV": 0, "valence_spin_splitting_coefficient_α_eV_Å": 0, "conduction_split_off_energy_eV": 0.097, "conduction_spin_splitting_meV": 0, "conduction_spin_splitting_coefficient_α_eV_Å": 0}, "ground_state": {"method": "r²SCAN", "program": "dft", "energy_above_hull_meV_per_atom": 16, "magnetic_order": "none"}, "notes_on_the_results": {"notes": ["Without the coupling, the conduction edge at Γ is a threefold level. With it, the edge there is fourfold, counting spins, and a twofold level lies 97 meV higher, which is the split-off energy.", "Without the coupling, the valence edge isn't a threefold level that lies clear of the other bands, so it gets no split-off energy.", "The remaining notes are on the crystal's structure and ground state.", "The crystal lies 16 meV per atom above another structure of this formula, a measured one (COD 1001662) in space group Pnma."]}, "run_times": {"this_property": ["r²SCAN+SOC single point with band energies (10 atoms, 4×4×4 k-mesh, with a search for the band edges over many further k-points): 7 s on 16 vCPUs (AMD EPYC)."]}}